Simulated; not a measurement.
{"formula": "KMnCrSe3", "space_group": "P2_1/m", "property": "refractive index and optical absorption", "method": {"name": "r²SCAN by independent particles, moved to HSE06's gap, without excitons, local fields, phonons or spin–orbit coupling", "program": "dft", "known_error": "We have no test on magnets, and in our tests on 54 other crystals with direct gaps over 1.2 eV, it missed the refractive index measured below the gap by 3% on average."}, "notes": ["In a magnet one shift for all transitions is crude, and those within an ion's own shell, which colour many such crystals, are missing.", "HSE06 can open a false gap in a magnetic chalcogenide, pnictide or intermetallic compound of V, Cr, Fe, Co or Ni that is really a metal, or make a real gap far too wide: in one of our tests three times the measured one.", "The onsets share the error of HSE06's gap. In our tests on 44 magnetic insulators of 3d metals, HSE06 missed the measured gap, mostly an edge of absorption, by 0.7 eV on average, and was usually too wide.", "The remaining notes are on the crystal's structure and ground state.", "r²SCAN can choose the wrong magnetic order, or give one to a crystal that really has none."], "caution": "Some of these results are doubtful; see the notes after them.", "structure": {"cell": {"a": 8.486, "b": 3.878, "c": 9.672, "beta": 111.62}, "sites": [["K", "2e", 0.2245, 0.25, 0.2435], ["Mn", "2e", 0.0794, 0.25, 0.6114], ["Cr", "2e", 0.6716, 0.25, 0.1411], ["Se", "2e", 0.1278, 0.25, 0.874], ["Se", "2e", 0.5281, 0.25, 0.8636], ["Se", "2e", 0.7685, 0.25, 0.4466]], "relaxed_in": "r²SCAN", "starting_structure": "a calculated one from the Alexandria database"}, "values": {"refractive_index_at_long_wavelengths": 2.56, "electronic_permittivity": 6.55, "refractive_index_at_589_nm": 3.03, "refractive_index_at_589_nm_by_polarisation": {"at 21° from a": 2.59, "along b": 3.09, "at 43° from c": 3.37}, "birefringence_at_long_wavelengths": 0.353, "birefringence_at_589_nm": 0.779, "abbe_number": null, "onset_of_direct_absorption_at_1_per_μm_eV": 2.14, "onset_above_band_gap_eV": 0.28, "onset_of_direct_absorption_at_10_per_μm_eV": 2.49, "direct_absorption_at_589_nm_per_μm": 0.27, "efficiency_of_an_ideal_solar_cell_0.5_μm_thick_by_direct_absorption_percent": 17.8}, "ground_state": {"method": "r²SCAN", "program": "dft", "energy_above_hull_meV_per_atom": 21, "magnetic_order": "antiferromagnetic"}, "notes_on_the_results": {"notes": ["Every transition is moved up by 0.70 eV, which makes the least direct gap 1.89 eV, as in HSE06. The band gap in HSE06 is 1.87 eV, and without phonons nothing is absorbed between the two.", "The transition across r²SCAN's least direct gap is forbidden or nearly so: its Kane energy 2|p|²/m is under 0.01 eV. The first transition at that point whose mean Kane energy is 1 eV or more lies 1.23 eV higher.", "Some polarisation reaches 1 per μm at 2.12 eV, and at 2.27 eV all of them do, a spread of 0.15 eV. The first polarisation lies nearly perpendicular to the ab plane and the last along b, 90° apart.", "Up to 9 eV, the mean ε₂, smoothed by 0.1 eV, has peaks of 5.7 at 3.3 eV and 7.5 at 4.3 eV.", "Light of 589 nm lies above the direct gap, so the index there is the real part of a complex one, which we haven't tested and which can change fast with the wavelength. The mean index rises by 0.5153 from 656 to 486 nm, for an Abbe number of 4.0, which doesn't count, since the crystal absorbs at or near those wavelengths.", "Sunlight (AM1.5G) offers 17.8 mA/cm² above the band gap of 1.87 eV, of which a film 500 nm thick on a mirror, with no reflection at its front, absorbs 12.5. With only the radiative loss of a perfect absorber with that gap, a film's efficiency would be 17.8%.", "The remaining notes are on the crystal's structure and ground state.", "Without a U, the gap in r²SCAN of a compound with moments on an open d shell can be several times too narrow."]}, "run_times": {"this_property": ["HSE06 single point with band energies (24 atoms, 18 k-points, bands at 8 k-points, spin-polarised): 1.9 min on 32 vCPUs (Intel Xeon).", "r²SCAN single point with independent-particle optics (24 atoms, 72 k-points, 320 bands, k·p interpolation between the k-points, spin-polarised): 3.3 min on 16 vCPUs (Intel Xeon).", "r²SCAN single point with independent-particle optics (24 atoms, 72 k-points, 1 k-point for the optics, 76 empty bands, spin-polarised): 2.8 min on 16 vCPUs (Intel Xeon).", "Together these used 2.7 vCPU-hours."]}}